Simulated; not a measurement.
{"formula": "Cs3Y2ScS6", "space_group": "C2/m", "property": "electric field gradients and quadrupole couplings", "method": {"name": "r²SCAN+rVV10", "program": "dft", "known_error": "In our tests on 74 crystals, 83 quadrupole couplings of various elements lay typically 10% from the measured ones, and within 25% four times in five, though small ones can be far off."}, "notes": ["The gradients are for atoms at rest. Vzz is the tensor's principal value of largest size. A coupling is the size of eQVzz/h, for the isotope's tabulated quadrupole moment Q (Stone, IAEA, INDC(NDS)-0833, 2021). A site's number counts its element's sites in the structure's order.", "The remaining notes are on the crystal's structure and ground state.", "The gap in r²SCAN+rVV10 is typically 20 to 30% too narrow, by our tests."], "structure": {"cell": {"a": 6.918, "b": 11.979, "c": 8.319, "beta": 106.1}, "sites": [["Cs", "2a", 0, 0, 0], ["Cs", "4g", 0, 0.3311, 0], ["Y", "4h", 0, 0.1665, 0.5], ["Sc", "2d", 0, 0.5, 0.5], ["S", "4i", 0.2394, 0, 0.681], ["S", "8j", 0.2204, 0.3396, 0.6797]], "relaxed_in": "r²SCAN+rVV10", "starting_structure": "a calculated one from the Alexandria database"}, "values": {"sites": {"Cs1": {"Vzz_1e21_V_per_m2": -19.3, "asymmetry": 0.01, "isotope": "133Cs", "quadrupole_coupling_size_MHz": 1.6, "highest_NQR_line_MHz": 0.344}, "Cs2": {"Vzz_1e21_V_per_m2": -19.1, "asymmetry": 0.01, "isotope": "133Cs", "quadrupole_coupling_size_MHz": 1.59, "highest_NQR_line_MHz": 0.34}, "Y": {"Vzz_1e21_V_per_m2": 2.74, "asymmetry": 0.04}, "Sc": {"Vzz_1e21_V_per_m2": 0.51, "asymmetry": 0.23, "Vzz_axis": "at 60° to its shortest bond (to S)", "isotope": "45Sc", "quadrupole_coupling_size_MHz": 2.69, "highest_NQR_line_MHz": 0.573}, "S1": {"Vzz_1e21_V_per_m2": 1.24, "asymmetry": 0.2, "isotope": "33S", "quadrupole_coupling_size_MHz": 2.08, "highest_NQR_line_MHz": 1.05}, "S2": {"Vzz_1e21_V_per_m2": 1.23, "asymmetry": 0.28, "isotope": "33S", "quadrupole_coupling_size_MHz": 2.07, "highest_NQR_line_MHz": 1.05}}}, "ground_state": {"method": "r²SCAN+rVV10", "program": "dft", "energy_above_hull_meV_per_atom": 10, "magnetic_order": "none"}, "run_times": {"this_property": ["r²SCAN+rVV10 single point with electric field gradients (12 atoms, 135 k-points): 12 s on 16 vCPUs (Intel Xeon)."]}}